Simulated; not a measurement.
{"formula": "SrZn11Ga", "space_group": "C2/m", "property": "orbital make-up of the electronic states", "method": {"name": "r²SCAN, with Löwdin's projections of the states", "program": "our DFT code", "known_error": "In our tests on 61 crystals, our DFT code and VASP agreed within 0.05 eV on a centre and 1 point on a share nine times in ten, but another choice of orbitals often changes a share by 10 to 60% of itself, and typically moves a centre by 0.1 eV, or by 0.3 for an early metal's d and 0.7 for a metal's p."}, "notes": ["Our DFT code projects the states on free atoms' orbitals, made orthogonal by Löwdin's method, and our own script averages over energy, so counts and shares are approximate.", "A shell's centre is the mean energy of the middle 80% of its filled states, over all its element's atoms, and its marks are the means around their 10% and 90% points. Its count includes its share of the bonds, so a formally empty shell has one too.", "In our tests against measurement (in arXiv:1505.05245 and arXiv:2007.11150), r²SCAN put the d states of Zn and Cd 1.6 to 3.2 eV too high.", "Energies are from the Fermi level, and states are counted down to −17 eV. A shell may have gaps between its marks, so its centre is a mean and needn't be a level. Weight in a distant band can pull a mark far out, and the centre too.", "Densities of states are of both spins, and are converged to about 5%, except beside narrow peaks and in dips. Those at the Fermi level are averaged over about 0.1 eV, so beside a steep edge they take in its tail.", "The empty d shell of Sr is projected on for the shares, and not for the counts.", "The d shell of Sr is wide enough to take in part of the neighbours' states, so its weight at the Fermi level can be too high."], "caution": "Some of these results are doubtful; see the notes after them.", "values": {"filled_shells": {"Zn 3d": {"electrons_per_atom": 10.0, "centre_eV": -7.76, "lower_mark_eV": -8.4, "upper_mark_eV": -7.2}, "Ga 4s": {"electrons_per_atom": 1.6, "centre_eV": -6.97, "lower_mark_eV": -10.1, "upper_mark_eV": -2.1}, "Ga 4p": {"electrons_per_atom": 3.6, "centre_eV": -3.77, "lower_mark_eV": -8.1, "upper_mark_eV": -0.9}}, "states_at_the_fermi_level_per_eV_per_atom": 0.2, "mean_states_per_eV_per_atom_in_ranges_from_the_fermi_level": {"−1.5 to 0 eV": 0.31, "−0.3 to 0 eV": 0.23, "0 to 0.3 eV": 0.2, "0 to 1.5 eV": 0.24}, "shares_at_the_fermi_level_percent": {"Sr 4d": 19, "Ga 4p": 10, "Zn 3d": 2, "Ga 4s": 1, "the rest": 67}, "states_at_the_fermi_level_per_eV_per_atom_of_its_element": {"Sr 4d": 0.51, "Zn 3d": 0.006, "Ga 4s": 0.037, "Ga 4p": 0.25}}, "structure": {"cell": {"a": 5.222, "b": 12.627, "c": 6.828, "beta": 112.28}, "sites": [["Sr", "2a", 0, 0, 0], ["Zn", "2c", 0, 0, 0.5], ["Zn", "4e", 0.25, 0.25, 0], ["Zn", "8j", 0.1144, 0.3856, 0.2253], ["Zn", "8j", 0.1638, 0.18, 0.3563], ["Ga", "2d", 0, 0.5, 0.5]], "relaxed_in": "r²SCAN", "starting_structure": "a calculated one from the Alexandria database"}, "ground_state": {"method": "r²SCAN", "program": "our DFT code", "energy_above_hull_meV_per_atom": 93, "magnetic_order": "none"}, "notes_on_the_results": {"notes": ["Within 1.5 eV of the Fermi level the density of states, per eV and atom and averaged over about 0.1 eV, is highest (0.38) at −0.60 eV. Within 1.5 eV of the Fermi level it is lowest (0.19) at +0.10 eV.", "The rest of the states lies in shells that aren't named, such as most elements' outer s, or in no orbital, as between the atoms. At the Fermi level it is so large that the named shells are a poor description. Most metals' empty p shells aren't projected on, so their neighbours' counts and shares take in part of that weight."]}, "run_times": {"this_property": ["Our DFT code, r²SCAN single point with density of states, 2 runs (13 atoms, 384 k-points, 2,475-point k-mesh for the density of states): 67 to 73 s each on 16 vCPUs.", "Of these, the runs added for the analysis of the shells (methods run: r²SCAN) used 19 vCPU-minutes.", "Of these, the runs added for the analysis of the Fermi level (methods run: r²SCAN) used 18 vCPU-minutes.", "A calculation may also rest on runs that weren't added for it."]}}